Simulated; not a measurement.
{"formula": "KHI", "space_group": "R3m", "property": "band gap", "method": {"name": "HSE06, without phonons or spin–orbit coupling, but for the values that name the coupling", "program": "dft"}, "notes": ["The change that spin–orbit coupling makes to the gap is from HSE06 made self-consistent with it.", "Coordinates of k are in the reciprocal axes of the conventional cell."], "values": {"band_gap_eV": 5.49, "gap_type": "direct", "valence_top_at": "zone-boundary point k = (0, 0, 1.5)", "conduction_bottom_at": "zone-boundary point k = (0, 0, 1.5)", "least_direct_gap_eV": 5.49, "band_gap_with_spin_orbit_eV": 5.15, "least_direct_gap_with_spin_orbit_eV": 5.15}, "structure": {"cell": {"a": 4.875, "c": 25.907}, "sites": [["K", "3a", 0, 0, 0], ["K", "3a", 0, 0, 0.1683], ["H", "3a", 0, 0, 0.3214], ["H", "3a", 0, 0, 0.3503], ["I", "3a", 0, 0, 0.5817], ["I", "3a", 0, 0, 0.754]], "relaxed_in": "r²SCAN+rVV10", "starting_structure": "a calculated one from the Alexandria database"}, "ground_state": {"method": "r²SCAN+rVV10", "program": "dft", "energy_above_hull_meV_per_atom": 7, "band_gap_eV": 4.99, "band_gap_with_spin_orbit_eV": 4.67, "magnetic_order": "none"}, "notes_on_the_results": {"on_the_method": {"known_error": "In our tests on ten ionic halides to which it gave 4 to 6 eV, HSE06 was 1.1 to 2.6 eV narrower than the measured band gap."}}, "run_times": {"this_property": ["HSE06 single point with band energies, 2 runs (6 atoms): 9 s (25 k-points, bands at 1 k-point) and 14 s (32 k-points, bands at 2 k-points) on 16 vCPUs (Intel Xeon).", "HSE06+SOC single point with band energies (6 atoms, 25 k-points, bands at 1 k-point): 34 s on 16 vCPUs (Intel Xeon).", "Together these used 15 vCPU-minutes."]}}